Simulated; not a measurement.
{"formula": "Y2CoNiZn", "space_group": "Imm2", "property": "magnetic moments under pressure", "method": {"name": "r²SCAN, from cells of slightly less and more volume with the shape and atoms relaxed, at 0 K", "program": "dft", "known_error": "In our tests of r²SCAN on three strongly magnetic metals, the net moment's fall with pressure was within 12% of the measured one in two of them, but three times too small in YFe₂, and in 29 crystals whose d ln m/d ln V was 1 or more, another meta-GGA found no magnetic order in half, and typically differed by a factor of two in the rest."}, "notes": ["The remaining notes are on the crystal's structure and ground state.", "r²SCAN puts the magnetic metals Cr, Fe and Co too low in energy beside many of their compounds, so one that has been made can seem unstable, most of all where that element is among its competing phases."], "caution": "The crystal's structure or ground state is in some doubt; see the notes after the results.", "structure": {"cell": {"a": 4.237, "b": 8.135, "c": 5.339}, "sites": [["Y", "4d", 0, 0.2917, 0], ["Co", "2a", 0, 0, 0.2939], ["Ni", "2a", 0, 0, 0.7275], ["Zn", "2b", 0, 0.5, 0.5056]], "relaxed_in": "r²SCAN", "starting_structure": "a calculated one from the Open Quantum Materials Database"}, "values": {"log_moment_slope_with_log_volume": 2.46, "hydrostatic_bulk_modulus_GPa": 87.5}, "ground_state": {"method": "r²SCAN", "program": "dft", "energy_above_hull_meV_per_atom": 41, "magnetic_order": "antiferromagnetic"}, "notes_on_the_results": {"notes": ["With 2% less and more volume (steps of 0.02 in ln V), and the shape and atoms relaxed, in the same magnetic order, the pressure changes by +1.83 and −1.67 GPa, which is a bulk modulus of 87.5 GPa. Each 1% of volume changes a by 0.32%, b by 0.33% and c by 0.35%.", "The integral of the spin density's size, which is 0.39 μB per atom, changes by −4.94% when squeezed and by +4.92% when stretched, so d ln m/d ln V is 2.46.", "The remaining notes are on the crystal's structure and ground state.", "Only some starts reach its moments, and DFT often gives such a metal moments that the real one lacks, so this one's may not be real.", "A non-collinear magnetic order, of which none was calculated, is likely to be lower."]}, "run_times": {"this_property": ["r²SCAN relaxation in a fixed cell, 7 runs (10 atoms, 540 k-points, spin-polarised): from 61 s (1 step) to 2.2 min (4 steps) on 16 vCPUs (AMD EPYC), summing to 11 min."]}}